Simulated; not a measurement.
{"formula": "UOICl", "space_group": "R3m", "property": "electric field gradients and quadrupole couplings", "method": {"name": "r²SCAN+rVV10", "program": "dft", "known_error": "In our tests on 74 crystals, none a known magnet or with a U, 83 quadrupole couplings lay typically 10% from the measured ones, but small ones can be far off, and in four salts with nearly degenerate d orbitals Fe's Mössbauer splittings were mostly 1.6 to 3 times too large."}, "notes": ["The gradients are for atoms at rest. Vzz is the tensor's principal value of largest size. A coupling is the size of eQVzz/h, for the isotope's tabulated quadrupole moment Q (Stone, IAEA, INDC(NDS)-0833, 2021).", "Spin–orbit coupling is left out, which can move the gradients at and beside U and I. In our tests it moved some heavy elements' by next to nothing, and Bi's in Bi₂Se₃ by over half.", "The gradients are those of the magnetic state, whose order, uneven filling of the orbitals or slight distortion can give a site a gradient or an asymmetry that the structure's symmetry forbids. Where it makes a site's atoms differ, the largest is given. An NQR line leaves out the hyperfine field of that order, which would split it.", "The remaining notes are on the crystal's structure and ground state.", "A partly filled 5f shell has several states in r²SCAN, and a calculation can end in one that is up to 0.1 eV per atom above the lowest, with another gap and another ranking of the magnetic orders.", "The ground state's moments on uranium are the spins alone, without the orbital moments that spin–orbit coupling brings. The real moments on uranium, and their order, may be quite different, or they may vanish.", "r²SCAN puts the filled 5f levels of uranium too high and the empty ones too low, so the real gap may be much wider than r²SCAN's, as it was by 1.5 to 2 eV in our tests of three dioxides.", "The ground state's two gaps alone don't show whether spin–orbit coupling has inverted the bands.", "With spin–orbit coupling a gap in r²SCAN+rVV10 is usually too narrow, unless the bands are inverted, so it needn't be nearer the real one than the gap without.", "r²SCAN+rVV10 can choose the wrong magnetic order, or give one to a crystal that really has none."], "caution": "The crystal's structure or ground state is in some doubt; see the notes after the results.", "values": {"sites": {"U": {"Vzz_1e21_V_per_m2": null}, "O": {"Vzz_1e21_V_per_m2": -2.77, "asymmetry": 0.47, "isotope": "17O", "quadrupole_coupling_size_MHz": 1.71, "highest_NQR_line_MHz": 0.494}, "I": {"Vzz_1e21_V_per_m2": 14.6, "asymmetry": 0.26, "isotope": "127I", "quadrupole_coupling_size_MHz": 243, "highest_NQR_line_MHz": 72.0}, "Cl": {"Vzz_1e21_V_per_m2": 3.01, "asymmetry": 0.14, "Vzz_axis": "along c", "isotope": "35Cl", "quadrupole_coupling_size_MHz": 5.95, "highest_NQR_line_MHz": 2.98}}}, "structure": {"cell": {"a": 3.928, "c": 22.156}, "sites": [["U", "3a", 0, 0, 0], ["O", "3a", 0, 0, 0.3338], ["I", "3a", 0, 0, 0.772], ["Cl", "3a", 0, 0, 0.5832]], "relaxed_in": "r²SCAN+rVV10", "starting_structure": "a calculated one from the Alexandria database"}, "ground_state": {"method": "r²SCAN+rVV10", "program": "dft", "energy_above_hull_meV_per_atom": 35, "magnetic_order": "ferromagnetic", "kind_of_order_is_decided_in_this_method": false}, "notes_on_the_results": {"notes": ["In 10²¹ V/m², Vzz comes out as +46.1 (asymmetry 0.25) at U. That isn't given as a value, since the f shell may be partly filled, and this calculation can't be relied on for which of its orbitals are filled.", "Among the atoms of Cl, Vzz lies along 2 different directions.", "By Löwdin's projections, Cl's p orbital along the axis of Vzz holds 1.76 electrons, and the two across it 1.79 each on average. These counts move charge from anions to cations, so they compare only between sites with like neighbours, and to about 0.03 electron. In our tests an imbalance of under 0.2 electron followed the gradient poorly.", "The remaining notes are on the crystal's structure and ground state.", "The magnetic order is undecided, since an order that lay near or below parallel spins in rougher runs has no final run on this structure.", "A distortion to a lower symmetry strains the crystal by up to 1.2% and shifts atoms by up to 0.08 Å, which is averaged out in the structure that is given."]}, "run_times": {"this_property": ["r²SCAN+rVV10 single point with electric field gradients (16 atoms, 128 k-points, spin-polarised): 6.3 min on 16 vCPUs (Intel Xeon).", "r²SCAN+rVV10 single point (16 atoms, 128 k-points, spin-polarised): 10 min on 16 vCPUs (Intel Xeon).", "Together these used 4.3 vCPU-hours."]}}